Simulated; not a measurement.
{"formula": "Pb2ScTaO6", "space_group": "Fm-3m", "property": "band gap", "method": {"name": "HSE06, without phonons or spin–orbit coupling, but for the values that name the coupling", "program": "dft", "known_error": "In our tests on 25 oxides of early transition metals to which it gave 2 to 4 eV, HSE06 missed the measured gap, mostly an edge of absorption, by 0.4 eV on average, and was usually too wide."}, "notes": ["The change that spin–orbit coupling makes to the gap is from HSE06 made self-consistent with it.", "The remaining notes are on the crystal's structure and ground state.", "A real form can lie above another if it is made at high pressure or temperature. DFT can also misrank two forms, as r²SCAN puts rutile above anatase, and hcp Co above bcc."], "structure": {"cell": {"a": 8.132}, "sites": [["Pb", "8c", 0.25, 0.25, 0.25], ["Sc", "4a", 0, 0, 0], ["Ta", "4b", 0.5, 0.5, 0.5], ["O", "24e", 0.2563, 0, 0]], "relaxed_in": "r²SCAN", "starting_structure": "a calculated one from the Materials Project"}, "values": {"band_gap_eV": 3.65, "gap_type": "direct", "valence_top_at": "X", "conduction_bottom_at": "X", "least_direct_gap_eV": 3.65, "band_gap_with_spin_orbit_eV": 3.26, "least_direct_gap_with_spin_orbit_eV": 3.26}, "ground_state": {"method": "r²SCAN", "program": "dft", "energy_above_hull_meV_per_atom": 37, "band_gap_eV": 3.07, "band_gap_with_spin_orbit_eV": 2.66, "magnetic_order": "none"}, "notes_on_the_results": {"notes": ["The remaining notes are on the crystal's structure and ground state.", "Another structure of this formula, one from our own calculations in space group R3, lies 25 meV per atom below the crystal."]}, "run_times": {"this_property": ["HSE06 single point (10 atoms, 4×4×4 k-mesh): 10 s on 16 vCPUs (Intel Xeon).", "HSE06 single point with band energies (10 atoms, 3×3×3 k-mesh, bands at 1 k-point): 11 s on 16 vCPUs (AMD EPYC).", "HSE06+SOC single point with band energies (10 atoms, 3×3×3 k-mesh, bands at 1 k-point): 37 s on 16 vCPUs (AMD EPYC).", "Together these used 15 vCPU-minutes."]}}